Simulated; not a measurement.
{"formula": "Rb3AuCl2", "space_group": "I4/mmm", "property": "relaxed structure and formation energy", "method": {"name": "r²SCAN+rVV10", "program": "our DFT code"}, "notes": ["A learned potential took the relaxation's first steps, and DFT finished it. No distortion of lower symmetry was looked for, except any that an order of spins or orbitals brings, so the crystal may be unstable against one.", "The values with spin–orbit coupling rest on a further run, with no atom moved. All the others leave it out. In our tests on six compounds, our DFT code and VASP differed by 0.01 eV per atom on average in the coupling's effect on the formation energy.", "The hull is built from a list of measured and predicted phases of these elements, in the same method. Most of those were relaxed by a learned potential and then loosely by DFT, which in a few left the potential's cell as it was.", "In our tests the cohesive energies of 22 transition metals missed by 0.4 eV per atom on average, and a compound carries its elements' errors in proportion.", "A label such as Rb1 counts that element's sites, in the structure's order.", "The formation energy is relative to bcc Rb, fcc Au and Cl₂ molecules.", "Our list of phases has no other structure of this formula, so none was compared.", "In our tests on compounds of Rh, Ir, Pd, Pt or Au with oxygen or a halogen, the gap in r²SCAN+rVV10 was typically 30 to 50% narrower than HSE06's, which may itself be too wide."], "structure": {"cell": {"a": 4.701, "c": 19.942}, "sites": [["Rb", "2a", 0, 0, 0], ["Rb", "4e", 0, 0, 0.3298], ["Au", "2b", 0, 0, 0.5], ["Cl", "4e", 0, 0, 0.1663]], "relaxed_in": "r²SCAN+rVV10", "before_relaxation": {"source": "a calculated one from the Alexandria database", "space_group": "I4/mmm", "cell": {"a": 4.836, "c": 20.527}, "sites": [["Rb", "2a", 0, 0, 0], ["Rb", "4e", 0, 0, 0.3288], ["Au", "2b", 0, 0, 0.5], ["Cl", "4e", 0, 0, 0.1674]]}}, "values": {"formation_energy_eV_per_atom": -1.557, "energy_above_hull_meV_per_atom": 51, "cohesive_energy_eV_per_atom": 3.04, "band_gap_eV": 3.12, "gap_is_direct": true, "least_direct_gap_eV": 3.12, "density_g_per_cm3": 3.95, "volume_Å3_per_atom": 36.72, "magnetic_order": "none", "formation_energy_with_spin_orbit_eV_per_atom": -1.534, "band_gap_with_spin_orbit_eV": 3.03, "least_direct_gap_with_spin_orbit_eV": 3.03, "dimensions_of_bonding": 3, "is_polar": false, "nearest_neighbours_Å": {"Rb–Cl": 3.26, "Rb–Au": 3.32}, "neighbours": {"Rb1": "2 Cl at 3.32 Å and 4 Au at 3.32 Å", "Rb2": "5 Cl (1 at 3.26 and 4 at 3.32 Å) and 1 Au at 3.39 Å", "Au": "6 Rb (4 at 3.32 and 2 at 3.39 Å) [octahedron]", "Cl": "6 Rb (1 at 3.26 and 5 at 3.32 Å) [ClRb₆ octahedron]"}, "lowest_mixture_of_other_formulas": [{"formula": "RbCl", "space_group": "Pm-3m", "share_of_atoms": 0.667, "formation_energy_eV_per_atom": -2.282, "structure_is_from": "the Materials Project"}, {"formula": "RbAu", "space_group": "Cmcm", "share_of_atoms": 0.333, "formation_energy_eV_per_atom": -0.26, "structure_is_from": "Alexandria"}], "energy_above_that_mixture_meV_per_atom": 51}, "notes_on_the_results": {"notes": ["The RbCl in the mixture lies 5 meV per atom below its usual form, which is in space group Fm-3m (COD 9009736).", "The RbAu in the mixture lies 20 meV per atom below a measured form, which is in space group Pm-3m (COD 1517938).", "The relaxed crystal is itself among the listed phases, one from Alexandria.", "No moments survive from a start with parallel spins.", "The band gap is direct, at the zone-boundary point k = (0.5, 0, 0.5). Here k is in the reciprocal axes of the conventional cell."], "on_the_method": {"known_error": "On compounds with a large volume per atom in our tests, it missed measured formation enthalpies by 0.06 eV per atom and volumes by 1.7% on average. Its competing phases and elements may have used any of our builds. Put on one zero, their energies agreed within 0.13 meV per atom in nine of ten, but about one magnetic run in fifty ended in another state."}}, "run_times": {"relaxation_and_ground_state": ["The learned potential PET-MAD, first guess at the structure, which DFT may not use (6 atoms): 14 s on 4 vCPUs (AMD EPYC).", "Our DFT code, r²SCAN+rVV10 single point, 2 runs (6 atoms): 7 s (25 k-points) and 12 s (75 k-points, spin-polarised) on 4 vCPUs (Intel Xeon).", "Our DFT code, r²SCAN+rVV10 relaxation (6 atoms, 75 k-points, 6 steps): 12 s on 4 vCPUs (Intel Xeon).", "Our DFT code, r²SCAN+rVV10 relaxation (6 atoms, 243 k-points, 2 steps): 12 s on 16 vCPUs (Intel Xeon).", "Our DFT code, r²SCAN+rVV10 single point with band energies, 3 runs (6 atoms, 75 k-points): from 9 s (bands at 11 k-points) to 12 s (bands at 50 k-points) on 4 vCPUs (Intel Xeon), summing to 32 s.", "Our DFT code, r²SCAN+rVV10+SOC single point with band energies (6 atoms, 25 k-points, bands at 7 k-points): 15 s on 4 vCPUs (Intel Xeon).", "Together these used 9.3 vCPU-minutes."]}}